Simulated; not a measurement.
{"formula": "Rb4CdNp3O12", "space_group": "Im-3m", "property": "magnetic ground state among collinear orders", "method": {"name": "r²SCAN+U (U = 1 eV on Np)", "program": "dft", "known_error": "Our tests don't give its error for the magnetic order of a compound of Np or Pu, and it can choose the wrong order, or give one to a crystal that really has none."}, "notes": ["The moments are spins alone, and a site's is that within a sphere whose radius is about 0.4 of its atom's shortest bond.", "A label such as O2 counts that element's sites, in the structure's order.", "The values with spin–orbit coupling rest on a further run, with no atom moved and the spins started along c. All the others leave it out. A small change in an actinide's spin doesn't show that the coupling matters little.", "The moments on neptunium are the spins alone, without the orbital moment, which opposes the spin and is usually as large or larger. The real moments on neptunium, and their order, may be quite different, or they may vanish.", "With spin–orbit coupling a gap in r²SCAN+U is usually too narrow, so it needn't be nearer the real one than the gap without."], "caution": "Some of these results are doubtful; see the notes after them.", "structure": {"cell": {"a": 8.585}, "sites": [["Rb", "8c", 0.25, 0.25, 0.25], ["Cd", "2a", 0, 0, 0], ["Np", "6b", 0, 0.5, 0.5], ["O", "12d", 0.25, 0, 0.5], ["O", "12e", 0.2744, 0, 0]], "relaxed_in": "r²SCAN+U (U = 1 eV on Np)", "starting_structure": "a calculated one from the Alexandria database"}, "values": {"magnetic_order": "antiferromagnetic", "kind_of_order_is_decided_in_this_method": true, "net_moment_μB_per_formula_unit": 0.0, "site_moments_μB": {"Np": [1.0, -1.0], "O2": [0.05, -0.05]}, "with_spin_orbit": {"sizes_of_spin_moments_μB": {"Np": 0.93}}, "without_it_on_the_same_k_points": {"sizes_of_spin_moments_μB": {"Np": 1.0}}, "list_of_orders": [{"order": "the ground state's order (spins opposed in all of the Np–Np pairs at 4.29 Å)", "energy_meV_per_magnetic_atom": -16.4}, {"order": "spins opposed in 2/3 of the Np–Np pairs at 4.29 Å", "energy_meV_per_magnetic_atom": -12.3}, {"order": "spins opposed in 1/3 of the Np–Np pairs at 4.29 Å", "energy_meV_per_magnetic_atom": -6.7}, {"order": "parallel spins", "energy_meV_per_magnetic_atom": 0}]}, "ground_state": {"method": "r²SCAN+U", "program": "dft", "energy_above_hull_meV_per_atom": 0}, "notes_on_the_results": {"notes": ["By their coarse meshes of k-points, the list's energies can be several meV off.", "Spins are opposed in all of the Np–Np pairs at 4.29 Å and in none at 6.07 Å. The spins form alternating (111) layers, 2.5 Å apart. The pairs that O bridges at over 140° are Np–O–Np at 4.29 Å (180°), all opposed.", "This is the lowest state found from five collinear starts. The list's distances and energies, per Np, are from rougher runs with fewer k-points, on the structure relaxed from parallel spins. With the full k-points, and relaxed only where that promised a gain, this state lies 16.6 meV per Np below parallel spins. Relaxing this order promised next to no gain, so its structure is the one to which the parallel start relaxed. The list leaves out the state without moments, which lies at +908.", "The electrons with a U may settle in several states, and this is the lowest that a search found in this cell.", "The ground state's band edges weren't searched for again with spin–orbit coupling, so its gap with that may be too wide."]}}